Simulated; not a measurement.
{"formula": "Au3P11", "space_group": "Cm", "property": "Seebeck coefficient against doping and temperature", "of": {"carriers": "electrons"}, "method": {"name": "Boltzmann equation at a constant relaxation time, on r²SCAN's bands with spin–orbit coupling", "program": "The DFT code and BoltzTraP2 26.3.1", "known_error": "In our tests on 18 doped crystals with gaps under 1 eV in r²SCAN, it missed 76 measured coefficients by 24 μV/K in the median, and nine in ten by under 100."}, "notes": ["BoltzTraP2 interpolated the bands from 523 k-points that symmetry leaves distinct, and misses further points near the edges by about 2 meV.", "Each mass is that of one parabolic band with as many electrons and the same conductivity or Seebeck coefficient. Those are of the electrons alone, and count the undoped crystal's own among them.", "The values without an axis are for grains of all orientations side by side. In so low a symmetry the axes are the conductivity's principal ones, which are found anew at each doping and temperature.", "While one sign of carrier conducts, the coefficient depends on how the relaxation time changes with energy, and not on its length. The second set of values has scattering in proportion to the density of states, which in doped crystals missed measurements by more, nearly always falling short, and sometimes had the wrong sign.", "The highest power factor is sought among the dopings of 10¹⁷ to 10²¹ per cm³ that give the coefficient the carriers' own sign, and leave the Fermi level within 0.5 eV of the gap.", "Doping only moves the Fermi level in the static crystal's bands, which is crude at 10²¹ per cm³. Phonon drag and polarons are left out, and whether the crystal can be so doped or so heated isn't calculated."], "caution": "Some of these results are doubtful; see the notes after them.", "structure": {"cell": {"a": 12.907, "b": 7.536, "c": 6.506, "beta": 118.89}, "sites": [["Au", "2a", 0, 0, 0], ["Au", "2a", 0.3034, 0, 0.8752], ["Au", "2a", 0.6005, 0, 0.7998], ["P", "2a", 0.0996, 0, 0.7559], ["P", "2a", 0.5121, 0, 0.0583], ["P", "2a", 0.7823, 0, 0.7498], ["P", "4b", 0.0161, 0.2347, 0.5353], ["P", "4b", 0.0747, 0.2513, 0.2644], ["P", "4b", 0.2642, 0.2688, 0.5254], ["P", "4b", 0.3336, 0.3492, 0.292]], "relaxed_in": "r²SCAN", "starting_structure": "a calculated one from the Open Quantum Materials Database"}, "values": {"net_doping_per_cm3": [1e+18, 1e+19, 1e+20, 1e+21], "seebeck_coefficient_microvolt_per_K": {"300 K": [-533, -338, -164, -47], "600 K": [-622, -441, -250, -84], "900 K": [-45, -449, -296, -114]}, "seebeck_coefficient_with_scattering_by_density_of_states_microvolt_per_K": {"300 K": [-448, -256, -94, -19], "600 K": [-436, -361, -176, -38], "900 K": [355, -156, -226, -62]}, "seebeck_coefficient_by_axis_microvolt_per_K": {"best conducting": {"300 K": [-532, -336, -162, -51], "600 K": [-612, -441, -250, -87], "900 K": [65, -431, -296, -113]}, "second": {"300 K": [-535, -339, -165, -43], "600 K": [-632, -442, -250, -85], "900 K": [-96, -469, -298, -119]}, "third": {"300 K": [-534, -339, -165, -43], "600 K": [-624, -440, -248, -78], "900 K": [-228, -454, -294, -111]}}, "conductivity_over_relaxation_time_1e18_per_ohm_m_s": {"300 K": [0.052, 0.51, 4.8, 35], "600 K": [0.043, 0.42, 4.0, 30], "900 K": [0.13, 0.36, 3.3, 26]}, "conductivity_over_relaxation_time_by_axis_1e18_per_ohm_m_s": {"best conducting": {"300 K": [0.064, 0.63, 5.9, 43], "600 K": [0.052, 0.51, 4.9, 38], "900 K": [0.2, 0.44, 4.0, 32]}, "second": {"300 K": [0.047, 0.47, 4.4, 30], "600 K": [0.039, 0.39, 3.7, 27], "900 K": [0.11, 0.33, 3.0, 24]}, "third": {"300 K": [0.045, 0.44, 4.2, 30], "600 K": [0.037, 0.37, 3.5, 26], "900 K": [0.093, 0.31, 2.8, 22]}}, "undoped_seebeck_coefficient_microvolt_per_K": {"600 K": 166, "900 K": 124}, "undoped_seebeck_coefficient_with_scattering_by_density_of_states_microvolt_per_K": {"600 K": 542, "900 K": 371}, "undoped_seebeck_coefficient_by_axis_microvolt_per_K": {"best conducting": {"600 K": 296, "900 K": 212}, "second": {"600 K": 95, "900 K": 80}, "third": {"600 K": -106, "900 K": -49}}, "undoped_conductivity_over_relaxation_time_1e18_per_ohm_m_s": {"600 K": 0.0094, "900 K": 0.14}, "undoped_conductivity_over_relaxation_time_by_axis_1e18_per_ohm_m_s": {"best conducting": {"600 K": 0.016, "900 K": 0.23}, "second": {"600 K": 0.0071, "900 K": 0.11}, "third": {"600 K": 0.0056, "900 K": 0.089}}, "undoped_carriers_of_each_sign_per_cm3": {"600 K": 7.3e+16, "900 K": 1.3e+18}, "fermi_level_above_the_conduction_band_bottom_eV": {"300 K": [-0.09, -0.03, 0.05, 0.2], "600 K": [-0.25, -0.13, 0.0, 0.18], "900 K": [-0.39, -0.26, -0.07, 0.16]}, "conductivity_mass_in_electron_masses": {"300 K": [0.55, 0.55, 0.59, 0.81], "600 K": [0.67, 0.67, 0.7, 0.93], "900 K": [0.83, 0.83, 0.85, 1.1]}, "seebeck_mass_in_electron_masses": {"300 K": [1.4, 1.4, 1.5, 1.6], "600 K": [1.5, 1.5, 1.6, 1.5], "900 K": [1.5, 1.5, 1.5, 1.4]}, "highest_power_factor_over_relaxation_time_1e10_W_per_m_K2_s": {"300 K": 14, "600 K": 31, "900 K": 41}, "doping_at_that_power_factor_per_cm3": {"300 K": 2e+20, "600 K": 3e+20, "900 K": 4e+20}, "seebeck_coefficient_at_that_power_factor_microvolt_per_K": {"300 K": -114, "600 K": -160, "900 K": -178}, "gap_of_these_bands_eV": 0.66}, "ground_state": {"method": "r²SCAN", "program": "dft", "energy_above_hull_meV_per_atom": 20, "magnetic_order": "none"}, "notes_on_the_results": {"notes": ["The undoped crystal's own electrons and holes change the coefficient by 10 μV/K or more up to 10¹⁸ per cm³ at 600 K and up to 10¹⁹ at 900 K, and the second set's often at heavier doping and lower temperature too. Those values hang on the gap, and on giving electrons and holes the same relaxation time. r²SCAN usually makes a gap too narrow. HSE06 gives these bands a gap of 1.06 eV.", "The bands have a gap of 0.66 eV, against a gap of 0.68 eV without spin–orbit coupling.", "Within 0.3 eV of their bottom, the conduction bands have minima at a point near k = (0.32, 0.35, −0.37) (4 valleys, in one spin–orbit branch), at a point near k = (0.32, 0.35, −0.37) (4 valleys, in one spin–orbit branch, 0.02 eV higher), at a point near k = (0.5, 0, −0.61) (2 valleys, in one spin–orbit branch, 0.11 eV higher), at a point near k = (0.5, 0, −0.61) (2 valleys, in one spin–orbit branch, 0.13 eV higher) and further off at other points. Here k is in the reciprocal axes of the conventional cell. Valleys with a barrier of under 15 meV between them count as one. Where the coupling parts the spins, a valley that is named for a point may lie beside it.", "The undoped values hang on the gap, and the coefficient above all on the assumption that electrons and holes have the same relaxation time. At 600 K they hold only for a perfect crystal, since a real one's defects can outnumber so few carriers. At 300 K the gap is too wide for the sums to give them.", "The remaining notes are on the crystal's structure and ground state.", "The crystal's relaxation moved far from the starting structure.", "At its size, the gap in r²SCAN is typically 20 to 40% too narrow, by our tests, and can be under half the real one."]}, "run_times": {"this_property": ["r²SCAN+SOC single point with band energies, 4 runs (14 atoms, 72 k-points): from 17 s (bands at 14 k-points) to 2.0 min (bands at 265 k-points) on 16 vCPUs (AMD EPYC), summing to 4.4 min.", "BoltzTraP2, band interpolation and Boltzmann transport (14 atoms, 20 bands, 523 irreducible k-points): 28 s on 4 vCPUs (Intel Xeon).", "BoltzTraP2, band interpolation and search for valleys (14 atoms, 20 bands, 523 irreducible k-points): 18 s on 4 vCPUs (Intel Xeon).", "Together these used 73 vCPU-minutes."]}}